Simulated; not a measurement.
{"material": "amorphous Hf₀.₆Ti₀.₄O₂ on 4H-SiC", "family": "amorphous insulators on GaN and silicon carbide", "design": {"channel": "4H-SiC", "host": "Hf", "guest": "Ti", "share": 0.4, "nitrogen": 0}, "what": "one periodic stack of amorphous Hf₀.₆Ti₀.₄O₂ and 4H-SiC(0001), with two interfaces", "formula": "Hf18Ti12C120H24O72Si120", "method": "Quenched from the melt with the learned potential PET-MAD, and partly relaxed in r²SCAN with the channel's inner planes held. The barriers use this stack's line-up, HSE06 edges for the channel, and dielectric-dependent PBE0 edges for the vibrating glass. The channel is two mirrored halves, whose backs are capped with hydrogen and face each other across a gap.", "check_against_measurements": {"summary": "Barriers for holes were compared with 18 photoemission values from three groups, mostly of simple oxides on GaN. A change of insulator within one group's values was 0.63 eV off, against 1.03 eV for predicting no change, but among the metal oxides alone it was hardly better than predicting no change. Barriers for electrons failed the same check (1.6 eV off, no better than no change), and oxynitrides, the interface's own dipole and the other properties are unchecked.", "properties": {"barrier for holes": {"bar": "missed, with an error in a change of 0.63 eV, where 0.5 was allowed and predicting no change gives 1.03", "least_change_taken_as_resolved": "0.65 eV"}}, "failed": {"barrier for electrons": "an error in a change of 1.63 eV, against a bar of 0.50 and 1.60 for predicting no change"}}, "known_limit": "Against 12 measured cases on GaN and SiC, ten of this method's conduction edges were within about 0.8 eV, as often high as low. MgO's was about 3 eV too low, and that of an oxide of Al and Ti 1.5 eV too high. So a change in the barrier for electrons between insulators was no better than predicting none.", "caveats": ["By our own rule, a cell is partly crystallised if its cations' strongest Bragg peak is over half a perfect crystal's. Glassy ones have 0.15 to 0.4 of it, and some lie between.", "The hybrid's gaps of these glasses can miss those of real films by about 2 eV either way. Silica's is 9.9 eV against a measured 8.9 (Afanas'ev and Stesmans, 2000), and MgO's barriers on GaN are 2.3 eV for holes and 0.1 for electrons, against a measured 1.2 and 2.8 (Supardan and colleagues, 2019)."], "against_photoemission": "This very pair wasn't compared. In the check's HfO₂ on 4H-SiC, the insulator's conduction edge over the channel's valence edge is 0.23 eV above one group's measured value, and the barrier for holes is 0.57 eV above one group's measured value. This design may miss by another amount.", "quench_ps": 14.4, "partly_crystallised": false, "strongest_bragg_peak_of_the_cations": 0.25, "barriers_ev": {"electrons": 0.199, "holes": 1.996}, "r2scan_gap_at_one_k_point_ev": 1.516, "largest_force_left_ev_angstrom": 0.074, "structure_from_learned_potential": {"lattice_angstrom": [[9.228, 5.328, 0.0], [-9.228, 5.328, 0.0], [0.0, 0.0, 43.326]], "sites_fractional": [["Si", 0.0036, 0.502, 0.6329], ["Si", 0.1664, 0.8356, 0.6322], ["Si", 0.0, 0.9997, 0.6341], ["Si", 0.1645, 0.3321, 0.6335], ["Si", 0.3359, 0.6731, 0.6337], ["Si", 0.3328, 0.1695, 0.6339], ["Si", 0.5018, 0.499, 0.6351], ["Si", 0.6653, 0.835, 0.6299], ["Si", 0.5032, 0.0014, 0.6323], ["Si", 0.6644, 0.334, 0.6319], ["Si", 0.8344, 0.6715, 0.6342], ["Si", 0.8358, 0.1717, 0.6322], ["C", 0.1681, 0.6687, 0.618], ["C", 0.3355, 0.0036, 0.6192], ["C", 0.1662, 0.1667, 0.6188], ["C", 0.3344, 0.502, 0.6207], ["C", 0.4982, 0.8351, 0.6166], ["C", 0.4985, 0.3339, 0.6181], ["C", 0.6656, 0.6655, 0.6185], ["C", 0.836, 0.0037, 0.6185], ["C", 0.6679, 0.1688, 0.6177], ["C", 0.8345, 0.5021, 0.6197], ["C", 0.9999, 0.8354, 0.618], ["C", 0.002, 0.336, 0.6177], ["Si", 0.167, 0.6668, 0.5746], ["Si", 0.3338, 0.0009, 0.575], ["Si", 0.1665, 0.1664, 0.5749], ["Si", 0.3337, 0.5005, 0.5756], ["Si", 0.4989, 0.8334, 0.5739], ["Si", 0.4993, 0.3334, 0.5746], ["Si", 0.6661, 0.6655, 0.5748], ["Si", 0.8345, 0.0011, 0.5746], ["Si", 0.6668, 0.1668, 0.5743], ["Si", 0.8336, 0.5006, 0.5751], ["Si", 0.9997, 0.8337, 0.5747], ["Si", 0.0005, 0.3339, 0.5744], ["C", 0.1667, 0.5, 0.56], ["C", 0.3333, 0.8333, 0.56], ["C", 0.1667, 1.0, 0.56], ["C", 0.3333, 0.3333, 0.56], ["C", 0.5, 0.6667, 0.56], ["C", 0.5, 0.1667, 0.56], ["C", 0.6667, 0.5, 0.56], ["C", 0.8333, 0.8333, 0.56], ["C", 0.6667, 1.0, 0.56], ["C", 0.8333, 0.3333, 0.56], ["C", 0.0, 0.6667, 0.56], ["C", 0.0, 0.1667, 0.56], ["Si", 0.1667, 0.5, 0.5163], ["Si", 0.3333, 0.8333, 0.5163], ["Si", 0.1667, 1.0, 0.5163], ["Si", 0.3333, 0.3333, 0.5163], ["Si", 0.5, 0.6667, 0.5163], ["Si", 0.5, 0.1667, 0.5163], ["Si", 0.6667, 0.5, 0.5163], ["Si", 0.8333, 0.8333, 0.5163], ["Si", 0.6667, 1.0, 0.5163], ["Si", 0.8333, 0.3333, 0.5163], ["Si", 0.0, 0.6667, 0.5163], ["Si", 0.0, 0.1667, 0.5163], ["C", 0.1667, 0.6667, 0.5017], ["C", 0.3333, 0.0, 0.5017], ["C", 0.1667, 0.1667, 0.5017], ["C", 0.3333, 0.5, 0.5017], ["C", 0.5, 0.8333, 0.5017], ["C", 0.5, 0.3333, 0.5017], ["C", 0.6667, 0.6667, 0.5017], ["C", 0.8333, 0.0, 0.5017], ["C", 0.6667, 0.1667, 0.5017], ["C", 0.8333, 0.5, 0.5017], ["C", 0.0, 0.8333, 0.5017], ["C", 0.0, 0.3333, 0.5017], ["Si", 0.1667, 0.6667, 0.4582], ["Si", 0.3333, 0.0, 0.4582], ["Si", 0.1667, 0.1667, 0.4582], ["Si", 0.3333, 0.5, 0.4582], ["Si", 0.5, 0.8333, 0.4582], ["Si", 0.5, 0.3333, 0.4582], ["Si", 0.6667, 0.6667, 0.4582], ["Si", 0.8333, 0.0, 0.4582], ["Si", 0.6667, 0.1667, 0.4582], ["Si", 0.8333, 0.5, 0.4582], ["Si", 0.0, 0.8333, 0.4582], ["Si", 0.0, 0.3333, 0.4582], ["C", 1.0, 0.5, 0.4438], ["C", 0.1667, 0.8333, 0.4438], ["C", 0.0, 0.0, 0.4438], ["C", 0.1667, 0.3333, 0.4438], ["C", 0.3333, 0.6667, 0.4438], ["C", 0.3333, 0.1667, 0.4438], ["C", 0.5, 0.5, 0.4438], ["C", 0.6667, 0.8333, 0.4438], ["C", 0.5, 1.0, 0.4438], ["C", 0.6667, 0.3333, 0.4438], ["C", 0.8333, 0.6667, 0.4438], ["C", 0.8333, 0.1667, 0.4438], ["Si", 1.0, 0.5, 0.4001], ["Si", 0.1667, 0.8333, 0.4001], ["Si", 0.0, 0.0, 0.4001], ["Si", 0.1667, 0.3333, 0.4001], ["Si", 0.3333, 0.6667, 0.4001], ["Si", 0.3333, 0.1667, 0.4001], ["Si", 0.5, 0.5, 0.4001], ["Si", 0.6667, 0.8333, 0.4001], ["Si", 0.5, 1.0, 0.4001], ["Si", 0.6667, 0.3333, 0.4001], ["Si", 0.8333, 0.6667, 0.4001], ["Si", 0.8333, 0.1667, 0.4001], ["C", 0.1667, 0.6667, 0.3855], ["C", 0.3333, 0.0, 0.3855], ["C", 0.1667, 0.1667, 0.3855], ["C", 0.3333, 0.5, 0.3855], ["C", 0.5, 0.8333, 0.3855], ["C", 0.5, 0.3333, 0.3855], ["C", 0.6667, 0.6667, 0.3855], ["C", 0.8333, 0.0, 0.3855], ["C", 0.6667, 0.1667, 0.3855], ["C", 0.8333, 0.5, 0.3855], ["C", 0.0, 0.8333, 0.3855], ["C", 0.0, 0.3333, 0.3855], ["H", 0.1667, 0.6667, 0.3608], ["H", 0.3333, 0.0, 0.3608], ["H", 0.1667, 0.1667, 0.3608], ["H", 0.3333, 0.5, 0.3608], ["H", 0.5, 0.8333, 0.3608], ["H", 0.5, 0.3333, 0.3608], ["H", 0.6667, 0.6667, 0.3608], ["H", 0.8333, 0.0, 0.3608], ["H", 0.6667, 0.1667, 0.3608], ["H", 0.8333, 0.5, 0.3608], ["H", 0.0, 0.8333, 0.3608], ["H", 0.0, 0.3333, 0.3608], ["Si", 0.9999, 0.5006, 0.0021], ["Si", 0.1657, 0.8336, 0.0033], ["Si", 0.9969, 0.0009, 0.9991], ["Si", 0.1677, 0.3325, 0.9982], ["Si", 0.3295, 0.6708, 0.9984], ["Si", 0.3311, 0.1672, 0.0004], ["Si", 0.4987, 0.4982, 0.9978], ["Si", 0.6645, 0.834, 0.0006], ["Si", 0.5015, 0.0041, 0.9988], ["Si", 0.6706, 0.3351, 0.999], ["Si", 0.8323, 0.6663, 0.9992], ["Si", 0.8359, 0.1708, 0.9995], ["C", 0.1653, 0.6675, 0.0159], ["C", 0.3335, 0.001, 0.0145], ["C", 0.1637, 0.1658, 0.0146], ["C", 0.3328, 0.5025, 0.0126], ["C", 0.4975, 0.8349, 0.0138], ["C", 0.5015, 0.3335, 0.0139], ["C", 0.6649, 0.6653, 0.014], ["C", 0.8326, 0.0022, 0.0145], ["C", 0.6685, 0.1683, 0.0142], ["C", 0.8334, 0.5019, 0.0149], ["C", 0.9982, 0.8349, 0.0142], ["C", 0.0027, 0.3347, 0.0148], ["Si", 0.1667, 0.6668, 0.0589], ["Si", 0.3335, 0.0002, 0.0583], ["Si", 0.1658, 0.1667, 0.0579], ["Si", 0.3334, 0.5005, 0.057], ["Si", 0.4996, 0.8336, 0.0576], ["Si", 0.5007, 0.3338, 0.0575], ["Si", 0.6658, 0.6657, 0.0576], ["Si", 0.8334, 0.0009, 0.0579], ["Si", 0.6671, 0.1669, 0.0577], ["Si", 0.8326, 0.5001, 0.0581], ["Si", 0.9996, 0.8338, 0.0582], ["Si", 0.0007, 0.3331, 0.058], ["C", 0.1667, 0.5, 0.0725], ["C", 0.3333, 0.8333, 0.0725], ["C", 0.1667, 1.0, 0.0725], ["C", 0.3333, 0.3333, 0.0725], ["C", 0.5, 0.6667, 0.0725], ["C", 0.5, 0.1667, 0.0725], ["C", 0.6667, 0.5, 0.0725], ["C", 0.8333, 0.8333, 0.0725], ["C", 0.6667, 1.0, 0.0725], ["C", 0.8333, 0.3333, 0.0725], ["C", 0.0, 0.6667, 0.0725], ["C", 0.0, 0.1667, 0.0725], ["Si", 0.1667, 0.5, 0.1162], ["Si", 0.3333, 0.8333, 0.1162], ["Si", 0.1667, 1.0, 0.1162], ["Si", 0.3333, 0.3333, 0.1162], ["Si", 0.5, 0.6667, 0.1162], ["Si", 0.5, 0.1667, 0.1162], ["Si", 0.6667, 0.5, 0.1162], ["Si", 0.8333, 0.8333, 0.1162], ["Si", 0.6667, 1.0, 0.1162], ["Si", 0.8333, 0.3333, 0.1162], ["Si", 0.0, 0.6667, 0.1162], ["Si", 0.0, 0.1667, 0.1162], ["C", 0.1667, 0.6667, 0.1308], ["C", 0.3333, 0.0, 0.1308], ["C", 0.1667, 0.1667, 0.1308], ["C", 0.3333, 0.5, 0.1308], ["C", 0.5, 0.8333, 0.1308], ["C", 0.5, 0.3333, 0.1308], ["C", 0.6667, 0.6667, 0.1308], ["C", 0.8333, 0.0, 0.1308], ["C", 0.6667, 0.1667, 0.1308], ["C", 0.8333, 0.5, 0.1308], ["C", 0.0, 0.8333, 0.1308], ["C", 0.0, 0.3333, 0.1308], ["Si", 0.1667, 0.6667, 0.1744], ["Si", 0.3333, 0.0, 0.1744], ["Si", 0.1667, 0.1667, 0.1744], ["Si", 0.3333, 0.5, 0.1744], ["Si", 0.5, 0.8333, 0.1744], ["Si", 0.5, 0.3333, 0.1744], ["Si", 0.6667, 0.6667, 0.1744], ["Si", 0.8333, 0.0, 0.1744], ["Si", 0.6667, 0.1667, 0.1744], ["Si", 0.8333, 0.5, 0.1744], ["Si", 0.0, 0.8333, 0.1744], ["Si", 0.0, 0.3333, 0.1744], ["C", 1.0, 0.5, 0.1887], ["C", 0.1667, 0.8333, 0.1887], ["C", 0.0, 0.0, 0.1887], ["C", 0.1667, 0.3333, 0.1887], ["C", 0.3333, 0.6667, 0.1887], ["C", 0.3333, 0.1667, 0.1887], ["C", 0.5, 0.5, 0.1887], ["C", 0.6667, 0.8333, 0.1887], ["C", 0.5, 1.0, 0.1887], ["C", 0.6667, 0.3333, 0.1887], ["C", 0.8333, 0.6667, 0.1887], ["C", 0.8333, 0.1667, 0.1887], ["Si", 1.0, 0.5, 0.2325], ["Si", 0.1667, 0.8333, 0.2325], ["Si", 0.0, 0.0, 0.2325], ["Si", 0.1667, 0.3333, 0.2325], ["Si", 0.3333, 0.6667, 0.2325], ["Si", 0.3333, 0.1667, 0.2325], ["Si", 0.5, 0.5, 0.2325], ["Si", 0.6667, 0.8333, 0.2325], ["Si", 0.5, 1.0, 0.2325], ["Si", 0.6667, 0.3333, 0.2325], ["Si", 0.8333, 0.6667, 0.2325], ["Si", 0.8333, 0.1667, 0.2325], ["C", 0.1667, 0.6667, 0.247], ["C", 0.3333, 0.0, 0.247], ["C", 0.1667, 0.1667, 0.247], ["C", 0.3333, 0.5, 0.247], ["C", 0.5, 0.8333, 0.247], ["C", 0.5, 0.3333, 0.247], ["C", 0.6667, 0.6667, 0.247], ["C", 0.8333, 0.0, 0.247], ["C", 0.6667, 0.1667, 0.247], ["C", 0.8333, 0.5, 0.247], ["C", 0.0, 0.8333, 0.247], ["C", 0.0, 0.3333, 0.247], ["H", 0.1667, 0.6667, 0.2717], ["H", 0.3333, 0.0, 0.2717], ["H", 0.1667, 0.1667, 0.2717], ["H", 0.3333, 0.5, 0.2717], ["H", 0.5, 0.8333, 0.2717], ["H", 0.5, 0.3333, 0.2717], ["H", 0.6667, 0.6667, 0.2717], ["H", 0.8333, 0.0, 0.2717], ["H", 0.6667, 0.1667, 0.2717], ["H", 0.8333, 0.5, 0.2717], ["H", 0.0, 0.8333, 0.2717], ["H", 0.0, 0.3333, 0.2717], ["Ti", 0.0088, 0.3327, 0.7003], ["O", 0.3577, 0.1008, 0.7786], ["O", 0.6437, 0.3175, 0.6699], ["O", 0.1635, 0.8309, 0.6694], ["O", 0.6696, 0.8355, 0.9636], ["O", 0.9859, 0.3196, 0.9085], ["O", 0.652, 0.8385, 0.6663], ["Ti", 0.5568, 0.4441, 0.8482], ["O", 0.8376, 0.9905, 0.9057], ["O", 0.0236, 0.5036, 0.671], ["O", 0.1262, 0.151, 0.8098], ["O", 0.0198, 0.6402, 0.8557], ["Ti", 0.7721, 0.4038, 0.8151], ["O", 0.6212, 0.4771, 0.8027], ["Hf", 0.0424, 0.4629, 0.8716], ["O", 0.2904, 0.406, 0.777], ["Hf", 0.7309, 0.1664, 0.7589], ["O", 0.8835, 0.1718, 0.7836], ["O", 0.4655, 0.9401, 0.898], ["O", 0.264, 0.865, 0.8355], ["Hf", 0.9937, 0.1613, 0.9303], ["O", 0.838, 0.679, 0.9618], ["O", 0.3407, 0.734, 0.7842], ["Ti", 0.5251, 0.0955, 0.922], ["O", 0.1733, 0.8198, 0.902], ["O", 0.6784, 0.3775, 0.853], ["Ti", 0.8425, 0.3532, 0.9334], ["O", 0.9011, 0.8062, 0.8891], ["O", 0.8386, 0.1958, 0.67], ["Hf", 0.7187, 0.8332, 0.8706], ["O", 0.5013, 0.0197, 0.9619], ["Hf", 0.9144, 0.8094, 0.7096], ["O", 0.5194, 0.8108, 0.8518], ["Ti", 0.621, 0.6532, 0.7449], ["O", 0.1546, 0.5073, 0.7229], ["O", 0.5672, 0.4612, 0.7388], ["Ti", 0.4846, 0.3285, 0.7008], ["O", 0.897, 0.5852, 0.8004], ["Hf", 0.0631, 0.3043, 0.8046], ["O", 0.448, 0.2047, 0.9113], ["Ti", 0.274, 0.553, 0.7581], ["O", 0.219, 0.5941, 0.8411], ["O", 0.4453, 0.6579, 0.733], ["O", 0.1676, 0.3132, 0.9607], ["Hf", 0.1864, 0.0015, 0.8116], ["O", 0.0882, 0.9905, 0.7264], ["O", 0.0009, 0.6914, 0.7218], ["O", 0.3232, 0.1673, 0.9636], ["O", 0.181, 0.03, 0.8592], ["O", 0.6713, 0.2811, 0.7842], ["Hf", 0.1165, 0.6614, 0.8108], ["O", 0.4193, 0.4023, 0.8803], ["O", 0.5521, 0.9905, 0.7814], ["Ti", 0.1507, 0.1444, 0.7031], ["O", 0.923, 0.3745, 0.8297], ["O", 0.0362, 0.2099, 0.7226], ["O", 0.9894, 0.8368, 0.8245], ["O", 0.6975, 0.3418, 0.9618], ["Hf", 0.3664, 0.3143, 0.9308], ["Hf", 0.1526, 0.6857, 0.6996], ["Hf", 0.2341, 0.2384, 0.8603], ["O", 0.3013, 0.6834, 0.962], ["O", 0.3345, 0.8398, 0.7262], ["O", 0.9775, 0.9932, 0.961], ["O", 0.5242, 0.0062, 0.6705], ["O", 0.104, 0.4944, 0.7826], ["O", 0.7101, 0.2156, 0.9094], ["Hf", 0.5585, 0.8352, 0.8066], ["O", 0.5793, 0.6831, 0.7855], ["Hf", 0.4368, 0.3204, 0.776], ["Hf", 0.7894, 0.7097, 0.8043], ["O", 0.1685, 0.8363, 0.7801], ["O", 0.1434, 0.3127, 0.6712], ["Hf", 0.3283, 0.7841, 0.8708], ["O", 0.8391, 0.6865, 0.6712], ["O", 0.2252, 0.603, 0.8995], ["O", 0.9442, 0.5233, 0.91], ["O", 0.4881, 0.4787, 0.9605], ["Hf", 0.7917, 0.8042, 0.9344], ["Hf", 0.5303, 0.8282, 0.7006], ["O", 0.6792, 0.6455, 0.8478], ["O", 0.8565, 0.1921, 0.9617], ["Ti", 0.6633, 0.1762, 0.6943], ["O", 0.5032, 0.476, 0.6728], ["O", 0.3287, 0.1807, 0.6724], ["O", 0.7068, 0.7936, 0.7163], ["O", 0.0051, 0.9965, 0.6723], ["O", 0.8347, 0.2984, 0.7216], ["O", 0.3442, 0.6977, 0.6717], ["O", 0.3913, 0.2918, 0.8255], ["O", 0.6459, 0.0213, 0.7225], ["Ti", 0.3524, 0.9129, 0.7645], ["Ti", 0.0547, 0.8236, 0.8698], ["O", 0.1011, 0.313, 0.8519], ["O", 0.3256, 0.2618, 0.727], ["O", 0.0026, 0.5032, 0.9645], ["O", 0.5504, 0.2087, 0.7213], ["O", 0.6276, 0.7103, 0.9056], ["Hf", 0.1405, 0.6606, 0.9333], ["O", 0.1745, 0.2043, 0.9063], ["O", 0.7592, 0.8901, 0.8213], ["O", 0.818, 0.7354, 0.7582]]}, "structure_after_r2scan": {"lattice_angstrom": [[9.228, 5.328, 0.0], [-9.228, 5.328, 0.0], [0.0, 0.0, 43.326]], "sites_fractional": [["Si", 0.0036, 0.5005, 0.6326], ["Si", 0.1661, 0.8336, 0.6321], ["Si", 0.0001, 0.998, 0.6337], ["Si", 0.1641, 0.3304, 0.633], ["Si", 0.3362, 0.6712, 0.6332], ["Si", 0.3321, 0.1677, 0.6333], ["Si", 0.502, 0.4971, 0.6347], ["Si", 0.6656, 0.8331, 0.6299], ["Si", 0.5035, 0.9997, 0.6321], ["Si", 0.6641, 0.332, 0.6316], ["Si", 0.8343, 0.6696, 0.6337], ["Si", 0.8355, 0.1706, 0.6317], ["C", 0.1682, 0.6675, 0.618], ["C", 0.3353, 0.0017, 0.6193], ["C", 0.1659, 0.1654, 0.6185], ["C", 0.3344, 0.5003, 0.6206], ["C", 0.499, 0.8337, 0.6166], ["C", 0.4985, 0.3322, 0.6179], ["C", 0.6659, 0.6642, 0.6183], ["C", 0.8357, 0.0022, 0.6185], ["C", 0.6676, 0.1674, 0.6175], ["C", 0.8343, 0.5004, 0.6196], ["C", 0.0001, 0.8338, 0.6179], ["C", 0.0018, 0.3348, 0.6174], ["Si", 0.167, 0.6666, 0.5745], ["Si", 0.3338, 0.0005, 0.5749], ["Si", 0.1664, 0.1661, 0.5748], ["Si", 0.3338, 0.5001, 0.5755], ["Si", 0.499, 0.8332, 0.5739], ["Si", 0.4993, 0.3331, 0.5745], ["Si", 0.6661, 0.6653, 0.5747], ["Si", 0.8344, 0.0008, 0.5746], ["Si", 0.6667, 0.1665, 0.5742], ["Si", 0.8336, 0.5002, 0.5751], ["Si", 0.9997, 0.8334, 0.5746], ["Si", 0.0004, 0.3336, 0.5742], ["C", 0.1667, 0.5, 0.56], ["C", 0.3333, 0.8333, 0.56], ["C", 0.1667, 1.0, 0.56], ["C", 0.3333, 0.3333, 0.56], ["C", 0.5, 0.6667, 0.56], ["C", 0.5, 0.1667, 0.56], ["C", 0.6667, 0.5, 0.56], ["C", 0.8333, 0.8333, 0.56], ["C", 0.6667, 1.0, 0.56], ["C", 0.8333, 0.3333, 0.56], ["C", 0.0, 0.6667, 0.56], ["C", 0.0, 0.1667, 0.56], ["Si", 0.1667, 0.5, 0.5163], ["Si", 0.3333, 0.8333, 0.5163], ["Si", 0.1667, 1.0, 0.5163], ["Si", 0.3333, 0.3333, 0.5163], ["Si", 0.5, 0.6667, 0.5163], ["Si", 0.5, 0.1667, 0.5163], ["Si", 0.6667, 0.5, 0.5163], ["Si", 0.8333, 0.8333, 0.5163], ["Si", 0.6667, 1.0, 0.5163], ["Si", 0.8333, 0.3333, 0.5163], ["Si", 0.0, 0.6667, 0.5163], ["Si", 0.0, 0.1667, 0.5163], ["C", 0.1667, 0.6667, 0.5017], ["C", 0.3333, 0.0, 0.5017], ["C", 0.1667, 0.1667, 0.5017], ["C", 0.3333, 0.5, 0.5017], ["C", 0.5, 0.8333, 0.5017], ["C", 0.5, 0.3333, 0.5017], ["C", 0.6667, 0.6667, 0.5017], ["C", 0.8333, 0.0, 0.5017], ["C", 0.6667, 0.1667, 0.5017], ["C", 0.8333, 0.5, 0.5017], ["C", 0.0, 0.8333, 0.5017], ["C", 0.0, 0.3333, 0.5017], ["Si", 0.1667, 0.6667, 0.4582], ["Si", 0.3333, 0.0, 0.4582], ["Si", 0.1667, 0.1667, 0.4582], ["Si", 0.3333, 0.5, 0.4582], ["Si", 0.5, 0.8333, 0.4582], ["Si", 0.5, 0.3333, 0.4582], ["Si", 0.6667, 0.6667, 0.4582], ["Si", 0.8333, 0.0, 0.4582], ["Si", 0.6667, 0.1667, 0.4582], ["Si", 0.8333, 0.5, 0.4582], ["Si", 0.0, 0.8333, 0.4582], ["Si", 0.0, 0.3333, 0.4582], ["C", 1.0, 0.5, 0.4438], ["C", 0.1667, 0.8333, 0.4438], ["C", 0.0, 0.0, 0.4438], ["C", 0.1667, 0.3333, 0.4438], ["C", 0.3333, 0.6667, 0.4438], ["C", 0.3333, 0.1667, 0.4438], ["C", 0.5, 0.5, 0.4438], ["C", 0.6667, 0.8333, 0.4438], ["C", 0.5, 1.0, 0.4438], ["C", 0.6667, 0.3333, 0.4438], ["C", 0.8333, 0.6667, 0.4438], ["C", 0.8333, 0.1667, 0.4438], ["Si", 1.0, 0.5, 0.4001], ["Si", 0.1667, 0.8333, 0.4001], ["Si", 0.0, 0.0, 0.4001], ["Si", 0.1667, 0.3333, 0.4001], ["Si", 0.3333, 0.6667, 0.4001], ["Si", 0.3333, 0.1667, 0.4001], ["Si", 0.5, 0.5, 0.4001], ["Si", 0.6667, 0.8333, 0.4001], ["Si", 0.5, 1.0, 0.4001], ["Si", 0.6667, 0.3333, 0.4001], ["Si", 0.8333, 0.6667, 0.4001], ["Si", 0.8333, 0.1667, 0.4001], ["C", 0.1667, 0.6667, 0.3855], ["C", 0.3333, 0.0, 0.3855], ["C", 0.1667, 0.1667, 0.3855], ["C", 0.3333, 0.5, 0.3855], ["C", 0.5, 0.8333, 0.3855], ["C", 0.5, 0.3333, 0.3855], ["C", 0.6667, 0.6667, 0.3855], ["C", 0.8333, 0.0, 0.3855], ["C", 0.6667, 0.1667, 0.3855], ["C", 0.8333, 0.5, 0.3855], ["C", 0.0, 0.8333, 0.3855], ["C", 0.0, 0.3333, 0.3855], ["H", 0.1667, 0.6667, 0.3608], ["H", 0.3333, 0.0, 0.3608], ["H", 0.1667, 0.1667, 0.3608], ["H", 0.3333, 0.5, 0.3608], ["H", 0.5, 0.8333, 0.3608], ["H", 0.5, 0.3333, 0.3608], ["H", 0.6667, 0.6667, 0.3608], ["H", 0.8333, 0.0, 0.3608], ["H", 0.6667, 0.1667, 0.3608], ["H", 0.8333, 0.5, 0.3608], ["H", 0.0, 0.8333, 0.3608], ["H", 0.0, 0.3333, 0.3608], ["Si", 0.9976, 0.4971, 0.0016], ["Si", 0.1662, 0.8338, 0.0088], ["Si", 0.9967, 0.9996, 0.9993], ["Si", 0.1669, 0.3307, 0.9981], ["Si", 0.3301, 0.6699, 0.9983], ["Si", 0.3306, 0.1664, 0.0003], ["Si", 0.4982, 0.496, 0.9975], ["Si", 0.6643, 0.8318, 0.0003], ["Si", 0.502, 0.0015, 0.9988], ["Si", 0.6699, 0.3328, 0.9987], ["Si", 0.8316, 0.6635, 0.9992], ["Si", 0.8355, 0.1685, 0.9995], ["C", 0.1641, 0.6654, 0.0156], ["C", 0.3344, 0.0005, 0.0145], ["C", 0.1637, 0.1644, 0.0145], ["C", 0.3325, 0.5013, 0.0122], ["C", 0.4977, 0.8331, 0.0137], ["C", 0.5011, 0.3318, 0.0137], ["C", 0.6648, 0.6636, 0.0137], ["C", 0.8321, 0.0001, 0.0143], ["C", 0.6679, 0.1663, 0.014], ["C", 0.8327, 0.4999, 0.0147], ["C", 0.9981, 0.8333, 0.0141], ["C", 0.0021, 0.333, 0.0145], ["Si", 0.1662, 0.6657, 0.0593], ["Si", 0.3344, 0.0008, 0.0589], ["Si", 0.1656, 0.1667, 0.0578], ["Si", 0.3335, 0.5004, 0.0568], ["Si", 0.4999, 0.8331, 0.0575], ["Si", 0.5006, 0.3337, 0.0573], ["Si", 0.6655, 0.6649, 0.0574], ["Si", 0.8333, 0.0009, 0.0578], ["Si", 0.6673, 0.1664, 0.0576], ["Si", 0.8321, 0.4994, 0.058], ["Si", 0.9989, 0.8334, 0.0588], ["Si", 0.0003, 0.3326, 0.0579], ["C", 0.1667, 0.5, 0.0725], ["C", 0.3333, 0.8333, 0.0725], ["C", 0.1667, 1.0, 0.0725], ["C", 0.3333, 0.3333, 0.0725], ["C", 0.5, 0.6667, 0.0725], ["C", 0.5, 0.1667, 0.0725], ["C", 0.6667, 0.5, 0.0725], ["C", 0.8333, 0.8333, 0.0725], ["C", 0.6667, 1.0, 0.0725], ["C", 0.8333, 0.3333, 0.0725], ["C", 0.0, 0.6667, 0.0725], ["C", 0.0, 0.1667, 0.0725], ["Si", 0.1667, 0.5, 0.1162], ["Si", 0.3333, 0.8333, 0.1162], ["Si", 0.1667, 1.0, 0.1162], ["Si", 0.3333, 0.3333, 0.1162], ["Si", 0.5, 0.6667, 0.1162], ["Si", 0.5, 0.1667, 0.1162], ["Si", 0.6667, 0.5, 0.1162], ["Si", 0.8333, 0.8333, 0.1162], ["Si", 0.6667, 1.0, 0.1162], ["Si", 0.8333, 0.3333, 0.1162], ["Si", 0.0, 0.6667, 0.1162], ["Si", 0.0, 0.1667, 0.1162], ["C", 0.1667, 0.6667, 0.1308], ["C", 0.3333, 0.0, 0.1308], ["C", 0.1667, 0.1667, 0.1308], ["C", 0.3333, 0.5, 0.1308], ["C", 0.5, 0.8333, 0.1308], ["C", 0.5, 0.3333, 0.1308], ["C", 0.6667, 0.6667, 0.1308], ["C", 0.8333, 0.0, 0.1308], ["C", 0.6667, 0.1667, 0.1308], ["C", 0.8333, 0.5, 0.1308], ["C", 0.0, 0.8333, 0.1308], ["C", 0.0, 0.3333, 0.1308], ["Si", 0.1667, 0.6667, 0.1744], ["Si", 0.3333, 0.0, 0.1744], ["Si", 0.1667, 0.1667, 0.1744], ["Si", 0.3333, 0.5, 0.1744], ["Si", 0.5, 0.8333, 0.1744], ["Si", 0.5, 0.3333, 0.1744], ["Si", 0.6667, 0.6667, 0.1744], ["Si", 0.8333, 0.0, 0.1744], ["Si", 0.6667, 0.1667, 0.1744], ["Si", 0.8333, 0.5, 0.1744], ["Si", 0.0, 0.8333, 0.1744], ["Si", 0.0, 0.3333, 0.1744], ["C", 1.0, 0.5, 0.1887], ["C", 0.1667, 0.8333, 0.1887], ["C", 0.0, 0.0, 0.1887], ["C", 0.1667, 0.3333, 0.1887], ["C", 0.3333, 0.6667, 0.1887], ["C", 0.3333, 0.1667, 0.1887], ["C", 0.5, 0.5, 0.1887], ["C", 0.6667, 0.8333, 0.1887], ["C", 0.5, 1.0, 0.1887], ["C", 0.6667, 0.3333, 0.1887], ["C", 0.8333, 0.6667, 0.1887], ["C", 0.8333, 0.1667, 0.1887], ["Si", 1.0, 0.5, 0.2325], ["Si", 0.1667, 0.8333, 0.2325], ["Si", 0.0, 0.0, 0.2325], ["Si", 0.1667, 0.3333, 0.2325], ["Si", 0.3333, 0.6667, 0.2325], ["Si", 0.3333, 0.1667, 0.2325], ["Si", 0.5, 0.5, 0.2325], ["Si", 0.6667, 0.8333, 0.2325], ["Si", 0.5, 1.0, 0.2325], ["Si", 0.6667, 0.3333, 0.2325], ["Si", 0.8333, 0.6667, 0.2325], ["Si", 0.8333, 0.1667, 0.2325], ["C", 0.1667, 0.6667, 0.247], ["C", 0.3333, 0.0, 0.247], ["C", 0.1667, 0.1667, 0.247], ["C", 0.3333, 0.5, 0.247], ["C", 0.5, 0.8333, 0.247], ["C", 0.5, 0.3333, 0.247], ["C", 0.6667, 0.6667, 0.247], ["C", 0.8333, 0.0, 0.247], ["C", 0.6667, 0.1667, 0.247], ["C", 0.8333, 0.5, 0.247], ["C", 0.0, 0.8333, 0.247], ["C", 0.0, 0.3333, 0.247], ["H", 0.1667, 0.6667, 0.2717], ["H", 0.3333, 0.0, 0.2717], ["H", 0.1667, 0.1667, 0.2717], ["H", 0.3333, 0.5, 0.2717], ["H", 0.5, 0.8333, 0.2717], ["H", 0.5, 0.3333, 0.2717], ["H", 0.6667, 0.6667, 0.2717], ["H", 0.8333, 0.0, 0.2717], ["H", 0.6667, 0.1667, 0.2717], ["H", 0.8333, 0.5, 0.2717], ["H", 0.0, 0.8333, 0.2717], ["H", 0.0, 0.3333, 0.2717], ["Ti", 0.0068, 0.3271, 0.6991], ["O", 0.3637, 0.0925, 0.7782], ["O", 0.6427, 0.3134, 0.6696], ["O", 0.1616, 0.8267, 0.6695], ["O", 0.6675, 0.8306, 0.9631], ["O", 0.9821, 0.3047, 0.9076], ["O", 0.6538, 0.8338, 0.6664], ["Ti", 0.5598, 0.4279, 0.8475], ["O", 0.8433, 0.9802, 0.9051], ["O", 0.0246, 0.5013, 0.6707], ["O", 0.133, 0.1394, 0.8106], ["O", 0.0273, 0.6298, 0.8552], ["Ti", 0.7742, 0.3876, 0.8142], ["O", 0.6248, 0.4594, 0.8016], ["Hf", 0.041, 0.4464, 0.8704], ["O", 0.2872, 0.3925, 0.7767], ["Hf", 0.7457, 0.1509, 0.7584], ["O", 0.8992, 0.1564, 0.7825], ["O", 0.4636, 0.9279, 0.8971], ["O", 0.2721, 0.854, 0.8347], ["Hf", 0.9964, 0.154, 0.9303], ["O", 0.8425, 0.6773, 0.9617], ["O", 0.3424, 0.7213, 0.7834], ["Ti", 0.5217, 0.0816, 0.9216], ["O", 0.1734, 0.8044, 0.9022], ["O", 0.6779, 0.3572, 0.852], ["Ti", 0.8386, 0.3412, 0.9334], ["O", 0.9015, 0.7915, 0.8886], ["O", 0.8386, 0.1955, 0.6696], ["Hf", 0.7221, 0.8191, 0.8695], ["O", 0.4973, 0.012, 0.9618], ["Hf", 0.916, 0.8036, 0.7089], ["O", 0.522, 0.7965, 0.8514], ["Ti", 0.6216, 0.6444, 0.7442], ["O", 0.1548, 0.5019, 0.7222], ["O", 0.564, 0.4513, 0.7385], ["Ti", 0.483, 0.3225, 0.6996], ["O", 0.9, 0.5718, 0.8003], ["Hf", 0.0722, 0.2945, 0.8043], ["O", 0.4458, 0.1917, 0.9112], ["Ti", 0.2721, 0.5417, 0.757], ["O", 0.2219, 0.5803, 0.8397], ["O", 0.4458, 0.6501, 0.7326], ["O", 0.1657, 0.3106, 0.9604], ["Hf", 0.1914, 0.9885, 0.8115], ["O", 0.0873, 0.9842, 0.7262], ["O", 0.0023, 0.6858, 0.7213], ["O", 0.3218, 0.1616, 0.9634], ["O", 0.1853, 0.0155, 0.8592], ["O", 0.6861, 0.2651, 0.7832], ["Hf", 0.1205, 0.6506, 0.8098], ["O", 0.4235, 0.3881, 0.8799], ["O", 0.5605, 0.9757, 0.7803], ["Ti", 0.1494, 0.1384, 0.7028], ["O", 0.9266, 0.3604, 0.8289], ["O", 0.034, 0.2039, 0.7218], ["O", 0.9942, 0.8229, 0.8237], ["O", 0.6966, 0.3371, 0.9614], ["Hf", 0.3697, 0.3081, 0.9305], ["Hf", 0.1548, 0.6823, 0.699], ["Hf", 0.2369, 0.2244, 0.8603], ["O", 0.2988, 0.6848, 0.962], ["O", 0.3388, 0.8357, 0.7257], ["O", 0.9772, 0.9875, 0.9612], ["O", 0.5257, 0.0026, 0.6703], ["O", 0.1044, 0.4828, 0.7819], ["O", 0.7072, 0.2037, 0.9093], ["Hf", 0.5582, 0.8183, 0.806], ["O", 0.5787, 0.6652, 0.7854], ["Hf", 0.4327, 0.31, 0.7749], ["Hf", 0.7914, 0.6931, 0.8035], ["O", 0.1747, 0.8266, 0.7795], ["O", 0.1416, 0.3093, 0.6707], ["Hf", 0.3313, 0.7683, 0.8697], ["O", 0.838, 0.6822, 0.6708], ["O", 0.2259, 0.5848, 0.8983], ["O", 0.9427, 0.5076, 0.9087], ["O", 0.4891, 0.475, 0.9601], ["Hf", 0.7895, 0.7984, 0.9346], ["Hf", 0.5313, 0.8222, 0.7], ["O", 0.6817, 0.63, 0.8471], ["O", 0.8554, 0.1859, 0.9614], ["Ti", 0.6623, 0.1724, 0.6945], ["O", 0.504, 0.4732, 0.6726], ["O", 0.3266, 0.178, 0.6719], ["O", 0.7092, 0.789, 0.7165], ["O", 0.0058, 0.9938, 0.6719], ["O", 0.8333, 0.2902, 0.7218], ["O", 0.3447, 0.695, 0.6714], ["O", 0.3937, 0.2821, 0.825], ["O", 0.6489, 0.0155, 0.7215], ["Ti", 0.3598, 0.9059, 0.7642], ["Ti", 0.0557, 0.8101, 0.8697], ["O", 0.1079, 0.3029, 0.8517], ["O", 0.323, 0.2541, 0.7268], ["O", 0.0015, 0.498, 0.964], ["O", 0.5448, 0.2021, 0.7202], ["O", 0.6288, 0.7015, 0.9051], ["Hf", 0.1406, 0.6426, 0.9312], ["O", 0.1772, 0.1958, 0.9065], ["O", 0.7595, 0.8738, 0.8205], ["O", 0.8172, 0.7227, 0.7578]]}, "definitions": "The barrier for holes is the channel's valence edge less the insulator's, and that for electrons is the insulator's conduction edge less the channel's. By our own rule, the glass's valence edge passes over one filled level for every 20 anions, which in oxides usually puts it 0.2 to 0.7 eV under the highest, and with nitrogen can put it further. Its conduction edge passes over up to as many empty levels that are spread over fewer than ten atoms.", "run_times": ["r²SCAN and HSE06 on the channel's crystal (8 atoms): 8 s on 16 vCPUs (Intel Xeon).", "melt, quench and vibrations of the glass with PET-MAD, 6 runs (105 atoms): 1,919 to 3,175 s each on 4 vCPUs (AMD EPYC).", "r²SCAN relaxation of the glass in the DFT code, 6 runs (105 atoms): 136 to 359 s each on 16 vCPUs (AMD EPYC).", "levels of the glass in the DFT code, once with HSE06 and twice with dielectric-dependent PBE0, 6 runs (105 atoms): 445 to 846 s each on 16 vCPUs (AMD EPYC, Intel Xeon).", "melt and quench of the insulator on the channel with PET-MAD, 10 runs (270 atoms): 903 to 2,953 s each on 16 vCPUs (AMD EPYC, Intel Xeon).", "r²SCAN relaxation of the stack in the DFT code, 10 runs (366 atoms): 216 to 554 s each on 16 vCPUs (AMD EPYC, Intel Xeon)."]}